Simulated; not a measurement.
{"formula": "EuNiO3", "space_group": "Pnma", "property": "orbital make-up of the electronic states", "method": {"name": "r²SCAN+U (U = 2.4 eV on Ni), with Löwdin's projections of the states", "program": "our DFT code", "known_error": "In our tests on eleven compounds of Cr to Ni, VASP's U, which acts on other orbitals than our DFT code's, gave the d states 1 to 9 points more of the valence edge, in one made the lowest empty state another band's, and moved the d states' centre up by up to 0.4 eV and the anion's p down by up to 0.6 in the five where those were compared, while another choice of orbitals often changes a share by 10 to 60% of itself."}, "notes": ["Our DFT code projects the states on free atoms' orbitals, made orthogonal by Löwdin's method, and our own script averages over energy, so counts and shares are approximate.", "A shell's centre is the mean energy of the middle 80% of its filled states, over all its element's atoms, and its marks are the means around their 10% and 90% points. Its count includes its share of the bonds, so a formally empty shell has one too.", "What a shell has below the lowest energy that is counted, as in the 2s bands of N, O and F, is left out, so its count can be short.", "Energies are from the Fermi level, and states are counted down to −12 eV. A shell may have gaps between its marks, so its centre is a mean and needn't be a level. Weight in a distant band can pull a mark far out, and the centre too.", "The U lowers the filled states of the shell that it acts on and raises the empty ones, so these figures depend on its size.", "Densities of states are of both spins, and are converged to about 5%, except beside narrow peaks and in dips. Those at the Fermi level are averaged over about 0.1 eV, so beside a steep edge they take in its tail.", "The rest of the states lies in shells that aren't named, such as most elements' outer s, or in no orbital, as between the atoms. Most metals' empty p shells aren't projected on, so their neighbours' counts and shares take in part of that weight.", "The d shell of Eu is wide enough to take in part of the neighbours' states, so its weight in the filled states and at the Fermi level can be too high.", "These states are calculated without spin–orbit coupling, which would split Eu 4f.", "The remaining notes are on the crystal's structure and ground state.", "r²SCAN can make the volume of a compound of divalent Eu 5% too small. It also binds trivalent Eu too weakly, by about 0.6 eV for each Eu atom beyond its usual error, in our test against measurement.", "r²SCAN+U can choose the wrong magnetic order, or give one to a crystal that really has none."], "caution": "The crystal's structure or ground state is in some doubt; see the notes after the results.", "structure": {"cell": {"a": 5.372, "b": 7.586, "c": 5.332}, "sites": [["Eu", "4c", 0.0433, 0.25, 0.4946], ["Ni", "4a", 0, 0, 0], ["O", "4c", 0.4876, 0.25, 0.5744], ["O", "8d", 0.2001, 0.537, 0.7007]], "relaxed_in": "r²SCAN+U (U = 2.4 eV on Ni)", "starting_structure": "a calculated one from the Materials Project"}, "values": {"filled_shells": {"Eu 5d": {"electrons_per_atom": 1.1, "centre_eV": -3.52, "lower_mark_eV": -5.8, "upper_mark_eV": -1.4}, "Eu 4f": {"electrons_per_atom": 6.2, "centre_eV": -1.22, "lower_mark_eV": -2.0, "upper_mark_eV": -0.6}, "Ni 3d": {"electrons_per_atom": 8.0, "centre_eV": -3.81, "lower_mark_eV": -5.9, "upper_mark_eV": -1.4}, "O 2p": {"electrons_per_atom": 4.9, "centre_eV": -3.04, "lower_mark_eV": -5.7, "upper_mark_eV": -1.1}}, "states_at_the_fermi_level_per_eV_per_atom": 0.18, "mean_states_per_eV_per_atom_in_ranges_from_the_fermi_level": {"−1.5 to 0 eV": 1.09, "−0.3 to 0 eV": 0.19, "0 to 0.3 eV": 0.56, "0 to 1.5 eV": 0.25}, "shares_at_the_fermi_level_percent": {"Eu 4f": 40, "O 2p": 39, "Ni 3d": 16, "Eu 5d": 1, "the rest": 3}, "states_at_the_fermi_level_per_eV_per_atom_of_its_element": {"Eu 5d": 0.012, "Eu 4f": 0.36, "Ni 3d": 0.14, "O 2p": 0.12}}, "ground_state": {"method": "r²SCAN+U", "program": "our DFT code", "energy_above_hull_meV_per_atom": 0, "magnetic_order": "ferromagnetic"}, "notes_on_the_results": {"notes": ["Within 1.5 eV of the Fermi level the density of states, per eV and atom and averaged over about 0.1 eV, is highest (2.31) at −1.45 eV. It stays above half of that from −2.38 to −1.07 eV, which reaches beyond those 1.5 eV. Within 1.5 eV of the Fermi level it is lowest (0.11) at the upper end of that range.", "The remaining notes are on the crystal's structure and ground state.", "Learned potentials relaxed some other structures of this formula and put them higher, and DFT didn't calculate them, so one may still be lower.", "Its Eu has a moment of about 6 μB, which marks it as trivalent, or nearly so. The real trivalent ion has no moment in its ground state, since its orbital moment, which is left out here, cancels its spin. r²SCAN+U also puts its one empty majority-spin 4f level at or just above the Fermi level, which closes any real gap or makes it far too narrow.", "The electrons with a U may settle in several states, and this is the lowest that a search found in this cell.", "r²SCAN puts europium's filled 4f states too high, which often closes a gap, and then makes its magnetic order unreliable. In that functional the crystal's electrons nearly fill whole bands, so the real one may well be a semiconductor."]}, "run_times": {"this_property": ["Our DFT code, r²SCAN+U single point with density of states (20 atoms, 245 k-points, 1,404-point k-mesh for the density of states, spin-polarised): 2.5 min on 16 vCPUs (AMD EPYC)."]}}